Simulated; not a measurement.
{"step": "CH3CHCH3* → CH3CCH3* + H*", "face": "η₂-CuAl(001)", "about": "Part of a network of reactions for the thermal atomic layer deposition of CuAl on itself. The slab was cut from the crystal at rev-vdW-DF2's lattice (a = 12.064, b = 4.085, c = 6.914 Å), and is 11.3 Å thick, with its lowest 70% of atoms held and Al and Cu outermost. That cell is monoclinic, with β = 124.9°. In rev-vdW-DF2 it had the lowest surface energy of 43 endings of 6 low-index faces that aren't polar, each in its smallest cell, at chemical potentials midway between those of the film's equilibria with its two neighbouring solids. In rev-vdW-DF2's tests of this slab with Cl, CO and an adatom, a finer k-mesh than the energies' moved an energy of adsorption by up to 0.02 eV (1.6%), a wider cell (where the site was the same) by 0.01 eV (1.1%), and more held layers by 0.05 eV (3.6%), where the percentages are of those energies' mean size. The film is taken to be this form of the crystal, though it may grow in another, or be amorphous.", "method": "Plane-wave PAW DFT in our DFT code. rev-vdW-DF2 made the structures and vibrations, from starts that learned potentials proposed, and r²SCAN+rVV10, optB88-vdW and RPBE are single points on those structures. optB88-vdW is close kin to rev-vdW-DF2, so their agreement shows little, and RPBE has no dispersion, so it binds large fragments too weakly. A star marks what is adsorbed. Each fragment is alone in its cell on a clean face, where a film that grows is crowded and rough. Energies are electronic, with no zero-point energy unless they say so. The slab is Al60Cu55, with its lowest 80 atoms held, in a cell of 1.23 nm² by 27.5 Å, with a dipole correction. Its k-mesh is 2×2 shifted for structures and 3×3 shifted for energies, which are extrapolated from a Gaussian smearing of 0.2 eV. Each energy had a search for lower electronic states. rev-vdW-DF2's also tested for a magnet, and the other methods have spin only where it found one. Wavenumbers are with the slab held still, so by the reduced mass the stretch of a bond to one of its atoms is too low, by up to about half where that atom is much the lighter. Reactants and products are each at their lowest found, and apart, from runs that aren't among those timed here. Atoms count as bonded within 1.22 times the sum of their covalent radii plus 0.1 Å, and hollows of different stacking aren't told apart.", "search": "The learned potential PET-MAD began 18 scans and 40 guesses with the bonds half made, and refined the lowest, which it also tried at 24 other places. Another learned potential climbed from 32 copies of the lowest tops. DFT tried 4 of the lowest paths, and a lower one may exist. Moves between sites and conformers are taken to be faster than the step. One calculator jumped between all these structures, which is the likely cause of any warning on its trajectory's energy.", "known_errors": ["Against 15 barriers of small molecules on Ru, Rh, Ir and NiAl, derived from measurements (three are those of functionals that match molecular beams, one of them RPBE), the mean absolute error was 0.41 eV (46% of the mean size) in rev-vdW-DF2, 0.50 (55%) in r²SCAN+rVV10, 0.35 (39%) in optB88-vdW and 0.16 (18%) in RPBE. On average rev-vdW-DF2 put the 7 from the gas 0.56 eV (77%) too low, the 5 splittings on the surface 0.29 eV (31%) too low and the 3 recombinations 0.28 eV (22%) too high. In rev-vdW-DF2, 29 differences between them of over 0.2 eV (0.87 on average) were 58% off, and 86% had the right sign. So rev-vdW-DF2 missed our pass mark (0.2 eV and 25%, with differences under 50% off and 85% right in sign). RPBE met it. Trends between faces are barely tested. No measured case had a halogen, a precursor or a large ligand, or was on Mo or a silicide.", "A random 162 steps were searched again on PET-MAD alone, about three times as hard and from another seed. In rev-vdW-DF2 its top was over 0.1 eV lower (about 14% of a typical barrier) in 24, and that much higher in 11. Only 10 of the lower ones were converged saddles that lead to the products, and those were at most 0.5 eV lower.", "As a test of the program alone, VASP made r²SCAN+rVV10 single points on the same structures for 1099 steps of smaller fragments without spin. Its barriers differed from our DFT code's by a mean 0.004 eV (0.6% of their mean size), and by at most 0.03."], "outcome": "The top is a saddle that was converged on DFT's forces, with a negative curvature along its mode. DFT relaxations from its two sides gave the structures before and after it. Those could stop at 0.05 eV/Å, so either may be a shelf and no true minimum.", "top_above_the_reactants_eV": {"rev-vdW-DF2": 1.58, "r²SCAN+rVV10": 1.64, "optB88-vdW": 1.52, "RPBE": 1.62, "range": "0.12 eV, 8% of their mean size (0.12 eV without RPBE)"}, "reaction_energy_eV": {"rev-vdW-DF2": 0.67, "r²SCAN+rVV10": 0.88, "optB88-vdW": 0.57, "RPBE": 0.75, "range": "0.31 eV, 43% of their mean size (0.31 eV without RPBE)", "signs": "agree"}, "rates": {"about": "By transition-state theory, at kT/h over the highest in free energy of the top and the two sides, with no tunnelling, diffusion or count of equivalent paths. Where two fragments meet, a constant is per site, and is to be multiplied by both coverages. The adsorbate's atoms vibrate harmonically on a rigid slab, with imaginary modes and those under 50 cm⁻¹ raised to that, which understates the entropy of what is loosely bound.", "°C": [200, 300, 400], "forward": {"rev-vdW-DF2_zero_point_change_to_the_top_eV": -0.2, "rev-vdW-DF2_prefactor_over_the_top_at_300_°C_per_s": "1.2e+13", "log10_rate_constant_per_s": {"rev-vdW-DF2": [-1.7, 1.0, 2.9], "r²SCAN+rVV10": [-2.3, 0.4, 2.4], "optB88-vdW": [-1.1, 1.5, 3.3], "RPBE": [-2.2, 0.5, 2.5], "range": [1.2, 1.1, 0.9], "range_without_RPBE": [1.2, 1.1, 0.9]}}, "backward": {"rev-vdW-DF2_zero_point_change_to_the_top_eV": -0.06, "rev-vdW-DF2_prefactor_over_the_top_at_300_°C_per_s": "5.0e+13", "log10_rate_constant_per_s": {"rev-vdW-DF2": [4.5, 6.2, 7.4], "r²SCAN+rVV10": [6.1, 7.5, 8.5], "optB88-vdW": [4.1, 5.9, 7.1], "RPBE": [4.9, 6.5, 7.6], "range": [2.0, 1.6, 1.4], "range_without_RPBE": [2.0, 1.6, 1.4]}}}, "in_rev-vdW-DF2": {"apart": {"CH3CHCH3*": "C to 1 Al", "CH3CCH3*": "C to 2 Al", "H*": "H to 1 Al"}, "along_the_path": {"before": {"eV_against_the_top_on_the_structures_mesh": -1.56, "parting_C5–H6_Å": 1.11, "bonded": "C to 1 Al"}, "top": {"eV_against_the_top_on_the_structures_mesh": 0.0, "parting_C5–H6_Å": 2.23, "bonded": "C to 1 Al; H to 1 Al"}, "after": {"eV_against_the_top_on_the_structures_mesh": -0.45, "parting_C5–H6_Å": 4.2, "bonded": "C to 1 Al and 1 Cu; H to 1 Al"}}, "at_the_top": {"bonds_to_the_slab_Å": {"C5–Al(s)": [1.99], "H6–Al(s)": [1.64]}, "own_bonds_Å": {"C1–C5": 1.49, "C5–C7": 1.49}, "bader_charge_e": -1.19, "bader_charges_e": {"C1": 0.01, "C5": -0.6, "C7": 0.01}, "work_function_eV": {"clean": 4.09, "with_it": 3.94}, "moment_of_the_cell_μB": 0.4, "largest_move_of_a_slab_atom_Å": 0.51, "wavenumbers_cm-1": "380i 73 92 104 131 170 230 251 357 483 522 846 868 949 962 1133 1166 1309 1320 1374 1398 1403 1425 1596 2847 2870 2897 2922 2955 2965", "structure_Å": "C1 0.00 0.00 3.06; H2 -0.92 -0.30 3.61; H3 0.73 0.32 3.83; H4 0.37 -0.91 2.56; C5 -0.35 1.10 2.12; H6 1.79 1.61 1.76; C7 -0.62 2.41 2.76; H8 -0.49 3.26 2.07; H9 -1.68 2.44 3.09; H10 0.01 2.59 3.65; Al(s) -0.88 0.64 0.26; Al(s) 2.26 2.07 0.25"}}, "run_times": ["a search for a fragment's poses with the learned potential PET-MAD (125 atoms): 1,045 s on 16 vCPUs (Intel Xeon).", "a search for a step's saddles with the learned potential PET-MAD (125 atoms): 947 s on 16 vCPUs (AMD EPYC).", "rev-vdW-DF2 search for a saddle and its ends in our DFT code, with the learned potential PET-MAD choosing the steps, 2 runs (125 atoms): 847 to 2,707 s each on 16 vCPUs (AMD EPYC, Intel Xeon).", "rev-vdW-DF2 relaxation of a slab in our DFT code (115 atoms): 109 s on 16 vCPUs (Intel Xeon).", "rev-vdW-DF2 single point on a slab in our DFT code, with a search for lower electronic states, 3 runs (115 to 125 atoms): 61 to 907 s each on 16 vCPUs (AMD EPYC, Intel Xeon).", "r²SCAN+rVV10 single point on a slab in our DFT code, with a search for lower electronic states (115 atoms): 171 s on 16 vCPUs (AMD EPYC).", "optB88-vdW single point on a slab in our DFT code, with a search for lower electronic states (115 atoms): 266 s on 16 vCPUs (Intel Xeon).", "RPBE single point on a slab in our DFT code, with a search for lower electronic states (115 atoms): 43 s on 16 vCPUs (AMD EPYC).", "searches for saddles and their ends with a learned potential, and not DFT (125 atoms): 17 s on one shared H100.", "r²SCAN+rVV10 single point on a slab in our DFT code, with a search for lower electronic states (125 atoms): 289 s on 32 vCPUs (AMD EPYC).", "optB88-vdW single point on a slab in our DFT code, with a search for lower electronic states (125 atoms): 364 s on 32 vCPUs (AMD EPYC).", "RPBE single point on a slab in our DFT code, with a search for lower electronic states (125 atoms): 210 s on 32 vCPUs (AMD EPYC).", "rev-vdW-DF2 force constants of an adsorbate by finite differences in our DFT code, 2 runs (125 atoms): 1,217 to 1,304 s each on 16 vCPUs (Intel Xeon)."]}